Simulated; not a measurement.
{"formula": "MnIn2SbSe6", "space_group": "C2/c", "property": "orbital make-up of the electronic states", "method": {"name": "r²SCAN+rVV10, with Löwdin's projections of the states", "program": "our DFT code", "known_error": "In our tests on 61 crystals, our DFT code and VASP agreed within 0.05 eV on a centre and 1 point on a share nine times in ten, but another choice of orbitals often changes a share by 10 to 60% of itself, and typically moves a centre by 0.1 eV, or by 0.3 for an early metal's d and 0.7 for a metal's p."}, "notes": ["Our DFT code projects the states on free atoms' orbitals, made orthogonal by Löwdin's method, and our own script averages over energy, so counts and shares are approximate.", "A shell's centre is the mean energy of the middle 80% of its filled states, over all its element's atoms, and its marks are the means around their 10% and 90% points. Its count includes its share of the bonds, so a formally empty shell has one too.", "Energies are from the Fermi level, and states are counted down to −12 eV, or −17 for In 5s, In 5p, Sb 5s, Sb 5p and Se 4p. A shell may have gaps between its marks, so its centre is a mean and needn't be a level. Weight in a distant band can pull a mark far out, and the centre too.", "Densities of states are of both spins, and are converged to about 5%, except beside narrow peaks and in dips. Those at the Fermi level are averaged over about 0.1 eV, so beside a steep edge they take in its tail.", "The rest of the states lies in shells that aren't named, such as most elements' outer s, or in no orbital, as between the atoms. Most metals' empty p shells aren't projected on, so their neighbours' counts and shares take in part of that weight.", "These states are calculated without spin–orbit coupling, which would split In 5p, Sb 5p and Se 4p.", "The remaining notes are on the crystal's structure and ground state.", "Without a U, r²SCAN+rVV10 can turn an insulating sulfide or selenide with moments into a metal, as r²SCAN did GaV₄S₈ in our tests, though most such metals had no gap in HSE06 either.", "r²SCAN+rVV10 can give a metal moments that are too large, or that the real one lacks, and can choose the wrong order."], "structure": {"cell": {"a": 12.813, "b": 12.193, "c": 6.955, "beta": 101.28}, "sites": [["Mn", "4e", 0, 0.2431, 0.25], ["In", "8f", 0.1727, 0.09, 0.7939], ["Sb", "4e", 0, 0.5962, 0.25], ["Se", "8f", 0.116, 0.4032, 0.1403], ["Se", "8f", 0.1249, 0.2635, 0.5817], ["Se", "8f", 0.1306, 0.1011, 0.1408]], "relaxed_in": "r²SCAN+rVV10", "starting_structure": "a calculated one from the Alexandria database"}, "values": {"filled_shells": {"Mn 3d": {"electrons_per_atom": 5.3, "centre_eV": -3.33, "lower_mark_eV": -4.4, "upper_mark_eV": -1.4}, "In 5s": {"electrons_per_atom": 1.0, "centre_eV": -6.51, "lower_mark_eV": -13.2, "upper_mark_eV": -3.4}, "In 5p": {"electrons_per_atom": 1.6, "centre_eV": null, "lower_mark_eV": null, "upper_mark_eV": -1.6}, "Sb 5s": {"electrons_per_atom": 1.9, "centre_eV": -8.42, "lower_mark_eV": -12.8, "upper_mark_eV": -0.8}, "Sb 5p": {"electrons_per_atom": 2.4, "centre_eV": null, "lower_mark_eV": null, "upper_mark_eV": -2.2}, "Se 4p": {"electrons_per_atom": 4.6, "centre_eV": -2.75, "lower_mark_eV": -5.4, "upper_mark_eV": -0.8}}, "states_at_the_fermi_level_per_eV_per_atom": 0.3, "mean_states_per_eV_per_atom_in_ranges_from_the_fermi_level": {"−1.5 to 0 eV": 0.53, "−0.3 to 0 eV": 0.35, "0 to 0.3 eV": 0.31, "0 to 1.5 eV": 0.12}, "shares_at_the_fermi_level_percent": {"Se 4p": 71, "Mn 3d": 14, "Sb 5s": 6, "In 5p": 2, "Sb 5p": 1, "In 5s": 1, "the rest": 4}, "states_at_the_fermi_level_per_eV_per_atom_of_its_element": {"Mn 3d": 0.42, "In 5s": 0.01, "In 5p": 0.034, "Sb 5s": 0.19, "Sb 5p": 0.034, "Se 4p": 0.35}}, "ground_state": {"method": "r²SCAN+rVV10", "program": "our DFT code", "energy_above_hull_meV_per_atom": 89, "magnetic_order": "ferromagnetic"}, "notes_on_the_results": {"notes": ["Part of In 5p lies far down, among the s bands, which pull its lower mark down to −13.2 eV, and can pull its centre too, which comes out at −5.72 eV, so neither is given as a value.", "Part of Sb 5p lies far down, among the s bands, which pull its lower mark down to −11.3 eV, and can pull its centre too, which comes out at −4.44 eV, so neither is given as a value.", "Within 1.5 eV of the Fermi level the density of states, per eV and atom and averaged over about 0.1 eV, is highest (0.80) at the lower end of that range. Unaveraged, it is under 0.002, as in a gap or a very light band, from about +0.37 to +1.12 eV."]}, "run_times": {"this_property": ["Our DFT code, r²SCAN+rVV10 single point with density of states (20 atoms, 80 k-points, 640-point k-mesh for the density of states, spin-polarised): 8.1 min on 16 vCPUs (AMD EPYC)."]}}